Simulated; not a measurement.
{"formula": "Na4YbSi2Te6", "space_group": "C2", "property": "electric field gradients and quadrupole couplings", "method": {"name": "r²SCAN+rVV10", "program": "dft", "known_error": "In our tests on 74 crystals, 83 quadrupole couplings of various elements lay typically 10% from the measured ones, and within 25% four times in five, though small ones can be far off."}, "notes": ["The gradients are for atoms at rest. Vzz is the tensor's principal value of largest size. A coupling is the size of eQVzz/h, for the isotope's tabulated quadrupole moment Q (Stone, IAEA, INDC(NDS)-0833, 2021). A site's number counts its element's sites in the structure's order.", "Spin–orbit coupling is left out, which can move the gradients at and beside Yb and Te. In our tests it moved some heavy elements' by next to nothing, and Bi's in Bi₂Se₃ by over half.", "The remaining notes are on the crystal's structure and ground state.", "r²SCAN binds trivalent Yb too weakly, by about 0.6 eV for each Yb atom beyond its usual error, and divalent YbCl₂ by 0.4, in our tests against measurement.", "r²SCAN puts ytterbium's filled 4f states too high, so the real gap may be much wider than r²SCAN's.", "The ground state's two gaps alone don't show whether spin–orbit coupling has inverted the bands.", "With spin–orbit coupling a gap in r²SCAN+rVV10 is usually too narrow, unless the bands are inverted, so it needn't be nearer the real one than the gap without."], "caution": "Some of these results are doubtful; see the notes after them.", "values": {"sites": {"Na1": {"Vzz_1e21_V_per_m2": 0.14, "asymmetry": 0.77, "Vzz_axis": "along b", "isotope": "23Na", "quadrupole_coupling_size_MHz": 0.353, "highest_NQR_line_MHz": 0.193}, "Na2": {"Vzz_1e21_V_per_m2": 0.71, "asymmetry": 0.04, "Vzz_axis": "towards a neighbouring Te", "isotope": "23Na", "quadrupole_coupling_size_MHz": 1.78, "highest_NQR_line_MHz": 0.891}, "Na3": {"Vzz_1e21_V_per_m2": -0.64, "asymmetry": 0.06, "Vzz_axis": "towards a neighbouring Te", "isotope": "23Na", "quadrupole_coupling_size_MHz": 1.61, "highest_NQR_line_MHz": 0.804}, "Na4": {"Vzz_1e21_V_per_m2": -0.021, "asymmetry": 0.99, "isotope": "23Na", "quadrupole_coupling_size_MHz": 0.052, "highest_NQR_line_MHz": 0.03}, "Yb": {"Vzz_1e21_V_per_m2": null}, "Si": {"Vzz_1e21_V_per_m2": -2.96, "asymmetry": 0.07}, "Te1": {"Vzz_1e21_V_per_m2": 45.2, "asymmetry": 0.14}, "Te2": {"Vzz_1e21_V_per_m2": 45.9, "asymmetry": 0.11}, "Te3": {"Vzz_1e21_V_per_m2": 45.7, "asymmetry": 0.11}}}, "structure": {"cell": {"a": 7.52, "b": 13.005, "c": 8.313, "beta": 107.5}, "sites": [["Na", "2a", 0, 0, 0], ["Na", "2a", 0, 0.3244, 0], ["Na", "2a", 0, 0.6612, 0], ["Na", "2b", 0, 0.1619, 0.5], ["Yb", "2b", 0, 0.4944, 0.5], ["Si", "4c", 0.0486, 0.8289, 0.6477], ["Te", "4c", 0.2321, 0.6656, 0.7403], ["Te", "4c", 0.2399, 0.8337, 0.2585], ["Te", "4c", 0.2481, 0.9862, 0.7414]], "relaxed_in": "r²SCAN+rVV10", "starting_structure": "a guess, made by putting other elements into another crystal's structure, and relaxing or resizing it with learned potentials"}, "ground_state": {"method": "r²SCAN+rVV10", "program": "dft", "energy_above_hull_meV_per_atom": 0, "magnetic_order": "none"}, "notes_on_the_results": {"notes": ["In 10²¹ V/m², Vzz comes out as −2.03 (asymmetry 0.03) at Yb. That isn't given as a value, since the f shell may be partly filled, and this calculation can't be relied on for which of its orbitals are filled.", "Where the asymmetry is near 1, Vzz's sign and axis say little."]}, "run_times": {"this_property": ["r²SCAN+rVV10 single point with electric field gradients (13 atoms, 100 k-points): 36 s on 16 vCPUs (Intel Xeon)."]}}